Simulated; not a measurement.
{"formula": "Ce3MgAlS7", "space_group": "P6_3", "property": "Bader charges", "method": {"name": "r²SCAN, with Bader's analysis of the density", "program": "our DFT code", "known_error": "In our tests on over 100 crystals, our DFT code's and VASP's mean charges of an element differed by 0.01 e in the median, and by about 0.3 e at most, in perchlorates, where our DFT code's match a calculation with all the electrons."}, "notes": ["Sites are numbered by element in the order of the structure's list, and are given only where an element's atoms differ by 0.05 e or more.", "A Bader charge is not an oxidation state: in a salt it's usually smaller, and in an alloy it also counts how the atoms share the space.", "Our own script averages the atoms' charges, and gives any maximum of the density on a bond between two like atoms of a non-metal or metalloid to those atoms.", "The remaining notes are on the crystal's structure and ground state.", "r²SCAN leaves the 4f electron of trivalent Ce at the Fermi level, which can make an insulator a metal. A partly filled 4f shell has several states in r²SCAN, and a calculation can end in one that is up to 0.1 eV per atom above the lowest.", "r²SCAN can choose the wrong magnetic order, or give one to a crystal that really has none."], "caution": "The crystal's structure or ground state is in some doubt; see the notes after the results.", "values": {"mean_charges_e": {"Ce": 1.93, "Mg": 1.69, "Al": 2.35, "S": -1.41}, "charges_of_unlike_sites_e": {"S1": -1.4, "S2": -1.44, "S3": -1.38}, "mean_basin_volumes_Å3": {"Ce": 20.2, "Mg": 5.4, "Al": 5.0, "S": 28.7}}, "structure": {"cell": {"a": 10.133, "c": 6.116}, "sites": [["Ce", "6c", 0.1421, 0.3767, 0], ["Mg", "2a", 0, 0, 0.2965], ["Al", "2b", "1/3", "2/3", 0.42], ["S", "2b", "1/3", "2/3", 0.7839], ["S", "6c", 0.0918, 0.2361, 0.5537], ["S", "6c", 0.1008, 0.5809, 0.2723]], "relaxed_in": "r²SCAN", "starting_structure": "a calculated one from the Materials Project"}, "ground_state": {"method": "r²SCAN", "program": "our DFT code", "energy_above_hull_meV_per_atom": 0, "magnetic_order": "ferromagnetic", "kind_of_order_is_decided_in_this_method": false}, "notes_on_the_results": {"notes": ["The remaining notes are on the crystal's structure and ground state.", "The magnetic order is undecided, since the runs disagree on how the lowest states rank.", "Beside the open 4f shell of trivalent Ce, the gap in r²SCAN usually opens at the 4f levels, and one of this size was typically a third of HSE06's in our tests."]}, "run_times": {"this_property": ["Our DFT code, r²SCAN single point with Bader charges (24 atoms, 96 k-points, spin-polarised): 12 min on 16 vCPUs (AMD EPYC)."]}}